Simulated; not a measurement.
{"formula": "Y2Fe5C4", "space_group": "Fmmm", "property": "plasma frequency and Fermi velocity", "method": {"name": "r²SCAN", "program": "The DFT code and BoltzTraP2 26.3.1", "known_error": "In our tests on 28 metals, its plasma frequencies missed the measured ones by 13% in the median and were mostly too high, most of all in the magnets Fe and FeSn, at 1.7 and 2.6 times the measured."}, "notes": ["BoltzTraP2 interpolated the bands from 345 irreducible k-points. The sums over the Fermi surface are at 300 K, without spin–orbit coupling. The plasma frequency is Drude's, unscreened. All electrons are taken to have one mean free path λ, which isn't calculated. Correlations that make electrons heavier are left out.", "These are the figures of the magnetic order that is given, and can change much with that order.", "The remaining notes are on the crystal's structure and ground state.", "r²SCAN puts the magnetic metals Cr, Fe and Co too low in energy beside many of their compounds, so one that has been made can seem unstable, most of all where that element is among its competing phases.", "r²SCAN can give a metal moments that are too large, or that the real one lacks, and can choose the wrong order."], "structure": {"cell": {"a": 4.835, "b": 9.783, "c": 10.234}, "sites": [["Y", "8i", 0, 0, 0.3477], ["Fe", "4a", 0, 0, 0], ["Fe", "8e", 0.25, 0.25, 0], ["Fe", "8f", 0.25, 0.25, 0.25], ["C", "16m", 0, 0.1525, 0.1351]], "relaxed_in": "r²SCAN", "starting_structure": "a calculated one from the Open Quantum Materials Database"}, "values": {"plasma_frequency_eV": 2.6, "rms_fermi_velocity_1e5_m_per_s": 2.44, "resistivity_times_mean_free_path_1e-16_ohm_m2": 18.8, "lowest_plasma_frequency_eV": 2.29, "highest_plasma_frequency_eV": 2.83, "resistivity_times_mean_free_path_along_best_axis_1e-16_ohm_m2": 16.1, "resistivity_times_mean_free_path_along_worst_axis_1e-16_ohm_m2": 24.1, "spin_polarisation_of_current_percent": -26}, "ground_state": {"method": "r²SCAN", "program": "dft", "energy_above_hull_meV_per_atom": 200, "magnetic_order": "ferrimagnetic"}, "notes_on_the_results": {"notes": ["The plasma frequency is 2.83 eV along a, 2.66 along b and 2.29 along c, with a root mean square of 2.60.", "The resistivity times λ is 16.1 × 10⁻¹⁶ Ω m² along a, 18.0 along b and 24.1 along c, with a harmonic mean of 18.8.", "The mean plasma frequency is 1.58 eV for the majority spin and 2.07 eV for the minority spin, which add in squares. In these sums the two spins have 0.16 and 0.32 states per eV and atom, with root-mean-square velocities of 2.57 and 2.38 × 10⁵ m/s. With one relaxation time, the current's spin polarisation is 26%, in favour of the minority spin."]}, "run_times": {"this_property": ["r²SCAN single point with band energies, 3 runs (11 atoms, 768 k-points, spin-polarised): from 20 s (bands at 345 k-points) to 23 s (bands at 320 k-points) on 16 vCPUs, summing to 66 s.", "BoltzTraP2, band interpolation and Boltzmann transport, 2 runs (11 atoms, 13 bands): 8 s (115 irreducible k-points) and 9 s (345 irreducible k-points) on 4 vCPUs (AMD EPYC).", "Together these used 19 vCPU-minutes."]}}